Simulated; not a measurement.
{"formula": "Na3In3SnS8", "space_group": "R-3m", "property": "effective masses", "method": {"name": "r²SCAN without spin–orbit coupling or phonons, as the bare bands' conductivity masses, averaged over each edge's carriers at 300 K", "program": "The DFT code and BoltzTraP2 26.3.1", "known_error": "In our tests against HSE06 with spin–orbit coupling, r²SCAN's mean masses were 8% off for the electrons of 12 semiconductors and 13% off for the holes of nine, which were mostly too light."}, "notes": ["A carrier's mass is the harmonic mean over directions.", "The distance to the next band is the least at one k-point, among the states within 0.1 eV of the edge.", "Coordinates of k are in the reciprocal axes of the conventional cell.", "The remaining notes are on the crystal's structure and ground state.", "The gap in r²SCAN is typically 20 to 30% too narrow, by our tests."], "structure": {"cell": {"a": 7.568, "c": 20.202}, "sites": [["Na", "9d", 0.5, 0, 0.5], ["In", "9e", 0.5, 0, 0], ["Sn", "3a", 0, 0, 0], ["S", "6c", 0, 0, 0.261], ["S", "18h", 0.1627, 0.8373, 0.0719]], "relaxed_in": "r²SCAN", "starting_structure": "a calculated one from the Alexandria database"}, "values": {"electron_mass_mₑ": 0.51, "electron_masses_by_direction_mₑ": {"in the ab plane": 0.45, "along c": 0.72}, "electron_density_of_states_mass_mₑ": 0.5, "effective_density_of_conduction_states_at_300_K_per_cm3": 9e+18, "conduction_bottom_at": "Γ", "distance_to_the_next_conduction_band_eV": 0.37, "hole_mass_mₑ": 0.95, "hole_masses_by_direction_mₑ": {"in the ab plane": 0.65, "along c": 12}, "hole_density_of_states_mass_mₑ": 6.4, "effective_density_of_valence_states_at_300_K_per_cm3": 4.1e+20, "valence_top_at": "near k = (0.29, 0, 1)", "distance_to_the_next_valence_band_eV": 0.0}, "ground_state": {"method": "r²SCAN", "program": "dft", "energy_above_hull_meV_per_atom": 0, "magnetic_order": "none"}, "run_times": {"this_property": ["r²SCAN single point with band energies, 3 runs (15 atoms, 3×3×3 k-mesh): from 10 s (bands at 1 k-point) to 21 s (bands at 28 k-points) on 4 vCPUs (Intel Xeon), summing to 49 s.", "r²SCAN single point with band energies, 4 runs (15 atoms, 3×3×3 k-mesh): from 9 s (bands at 180 k-points) to 60 s (bands at 320 k-points) on 16 vCPUs (Intel Xeon), summing to 1.8 min.", "BoltzTraP2, band interpolation and Boltzmann transport (15 atoms, 14 bands, 461 irreducible k-points): 17 s on 4 vCPUs (AMD EPYC).", "Together these used 33 vCPU-minutes."]}}